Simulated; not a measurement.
{"formula": "NdGeBO5", "space_group": "P2_1/c", "property": "band gap under pressure", "method": {"name": "r²SCAN, from cells of slightly less and more volume with the shape and atoms relaxed, at 0 K", "program": "our DFT code", "known_error": "In our tests of r²SCAN on nine mostly stiff crystals without moments, the gap's dE/d ln V was on average 1.0 eV from the measured one and its dE/dP 7 meV per GPa, though a soft crystal's error per GPa can be many times that; none of those tests used our PAW files with 4f in the core."}, "notes": ["With 4f held in the core, the band edges are those of the other electrons, and the real crystal may have a 4f level between them.", "The remaining notes are on the crystal's structure and ground state.", "Nd is calculated as trivalent, with its 4f electrons held in the core, so their moment and levels are left out. Its PAW file is pslibrary's, regenerated with an added f projector that was set by agreement with VASP.", "The gap in r²SCAN is usually too narrow, but the 4f levels that are left out, above all Pr's and Tb's, can really lie inside a wide gap, and make the real one narrower still."], "values": {"gap_slope_with_pressure_meV_per_GPa": 55.5, "gap_slope_with_log_volume_eV": -7.63, "least_direct_gap_slope_with_log_volume_eV": -7.92, "hydrostatic_bulk_modulus_GPa": 137}, "structure": {"cell": {"a": 4.974, "b": 7.616, "c": 10.059, "beta": 91.95}, "sites": [["Nd", "4e", 0.0057, 0.1085, 0.18], ["Ge", "4e", 0.4728, 0.7342, 0.5757], ["B", "4e", 0.4553, 0.0963, 0.6689], ["O", "4e", 0.2239, 0.5892, 0.528], ["O", "4e", 0.266, 0.6048, 0.8113], ["O", "4e", 0.2985, 0.1596, 0.7963], ["O", "4e", 0.3323, 0.5794, 0.1495], ["O", "4e", 0.3386, 0.2142, 0.5637]], "relaxed_in": "r²SCAN", "starting_structure": "a measured one from the Crystallography Open Database"}, "ground_state": {"method": "r²SCAN", "program": "our DFT code", "energy_above_hull_meV_per_atom": 2, "band_gap_eV": 4.98, "magnetic_order_without_4f_moments": "none"}, "notes_on_the_results": {"notes": ["With 2% less and more volume (steps of 0.02 in ln V), and the shape and atoms relaxed, the pressure changes by +2.84 and −2.66 GPa, which is a bulk modulus of 137 GPa. Each 1% of volume changes a by 0.39%, b by 0.30% and c by 0.31%, and the angles too.", "The r²SCAN gap changes by +152 meV when squeezed and by −153 meV when stretched, so dE/d ln V is −7.63 eV and dE/dP is 55.5 meV per GPa.", "The least direct gap changes by +159 meV when squeezed and by −158 meV when stretched, so its dE/d ln V is −7.92 eV and its dE/dP is 57.7 meV per GPa."]}, "run_times": {"this_property": ["Our DFT code, r²SCAN relaxation in a fixed cell, 7 runs (32 atoms, 108 k-points): from 29 s (3 steps) to 48 s (6 steps) on 16 vCPUs (AMD EPYC), summing to 4.5 min.", "Our DFT code, r²SCAN single point with band energies, 3 runs (32 atoms, 30 k-points): from 10 s (bands at 34 k-points) to 13 s (bands at 32 k-points) on 16 vCPUs (AMD EPYC), summing to 34 s.", "Together these used 82 vCPU-minutes."]}}